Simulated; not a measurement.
{"formula": "Tb3ONSe2", "space_group": "C2/m", "property": "point defect", "of": {"defect": "Mg on Tb's site", "site": ["Tb", "4i", 0.1943, 0, 0.675]}, "method": {"name": "HSE06 supercell at one k-point, with the atoms held where r²SCAN left them after a search in PBEsol, and corrected for its size", "program": "VASP 6.6.1, with our DFT code for the band gap and the permittivities, and pydefect 0.10.1 for the correction", "known_error": "Only two deep acceptors' levels were checked, which were 0.06 and 0.13 eV deeper than measured; it binds localised holes less deeply than our study in r²SCAN, by up to 2 eV in the widest gaps."}, "notes": ["A real Tb ion may take a hole itself, and turn tetravalent, so a state or level that has holes on other atoms may not be real.", "Only the nearest neighbours are listed, so longer bonds may be left out.", "The remaining notes are on the crystal's structure and ground state.", "Tb is calculated as trivalent, with its 4f electrons held in the core, so their moment and levels are left out. Its PAW file is pslibrary's, regenerated with an added f projector that was set by agreement with VASP.", "Tb's filled 4f level can really lie above the anions' bands, and narrow the gap greatly.", "The gap in r²SCAN is usually too narrow, unless a real 4f level lies inside it."], "caution": "Some of these results are doubtful; see the notes after them.", "structure": {"cell": {"a": 15.548, "b": 3.914, "c": 9.753, "beta": 98.17}, "sites": [["Tb", "4i", 0.0476, 0, 0.2586], ["Tb", "4i", 0.1943, 0, 0.675], ["Tb", "4i", 0.3926, 0, 0.0555], ["O", "4i", 0.4627, 0, 0.8623], ["N", "4i", 0.0952, 0, 0.811], ["Se", "4i", 0.2141, 0, 0.1497], ["Se", "4i", 0.3702, 0, 0.5289]], "relaxed_in": "r²SCAN", "starting_structure": "a calculated one from the Materials Project"}, "values": {"host_band_gap_eV": 2.94, "stable_charges": [0, -1], "further_charges_may_be_stable": true, "transition_levels": [{"charges": "0/-1", "above_valence_band_eV": 0.42, "below_conduction_band_eV": 2.51}]}, "ground_state": {"method": "r²SCAN", "program": "our DFT code", "energy_above_hull_meV_per_atom": 2, "magnetic_order_without_4f_moments": "none"}, "notes_on_the_results": {"notes": ["Charges from +1 to −1 were calculated, in a supercell of 56 atoms whose images lie 9.7 Å apart. There, at one mean-value k-point, away from Γ, VASP relaxed eleven defect structures with PBEsol, and then, with r²SCAN, the best at each charge that the defect held. A relaxation stops, often at its first step in the second functional, once it is predicted to gain under 4 meV more in the first or 8 meV in the second, and that gain is counted. One that runs out of steps may have up to 50 meV left. The size correction (after Kumagai and Oba) uses a static permittivity of 13.0 to 16.6 by axis. Of three sites it is on the one that is lowest at a charge of −1, by 0.38 and 0.73 eV in PBEsol. Its other charges were started only there, and on another site its levels may differ.", "VASP then ran HSE06 on three of the defect's structures and on the perfect cell, with the atoms held. Those are the states that were stable in r²SCAN or might become so, and the hybrid hasn't tested any other charge. The valence-band top is the perfect cell's highest level, moved by r²SCAN's step from its k-point to the true top, and the gap of 2.9 eV is HSE06's by our DFT code. The 4f electrons of Tb are held in the core, so any band edge, level or trapping that they would bring is left out.", "As the Fermi level rises through the gap, the defect's charge goes from 0 to −1. (0/−1) lies 0.42 eV above the valence-band top and 2.51 eV below the conduction-band bottom. No positive state was found to be stable in the gap (but no starting structure put a second hole into the first one's distortion).", "Counting from the valence-band top, the study from r²SCAN's energies, in the same gap, has (0/−1) at 0.57 eV. That study's energy at a charge of 0 isn't plain r²SCAN's, whose self-interaction tends to spread a carrier. The trapped hole's energy is taken from its orbital, as calculated in the same structure without that carrier.", "At a charge of −1, it has 1 N at 2.03 Å and 4 Se at 2.76 to 2.81 Å, where Tb had 1 N at 2.17 Å and 4 Se at 2.86 Å, and lies 0.3 Å off the site. At a charge of 0, with one unpaired electron and 62% of the atoms' spin on one N, it has 1 N at 2.09 Å and 4 Se at 2.75 to 2.79 Å, where Tb had 1 N at 2.17 Å and 4 Se at 2.86 Å.", "With self-interaction taken out, the study in r²SCAN traps a hole 0.57 eV from the valence-band top, at a charge of 0. Methods can differ by half an eV or more on such a carrier, even on one structure.", "HSE06 often makes so wide a gap too narrow, by a few tenths of an eV or, in the widest, by over 2 eV, so levels may lie further from one edge or both than is given, and one just inside the true gap may be missed."]}, "run_times": {"this_property": ["Our DFT code, r²SCAN single point (14 atoms, 36 k-points): 11 s on 4 vCPUs (AMD EPYC).", "Our DFT code, HSE06 single point with band energies (14 atoms, 36 k-points, bands at 2 k-points): 2.6 min on 16 vCPUs (AMD EPYC).", "Our DFT code, r²SCAN single point with band energies (14 atoms, 81 k-points, bands at 4 k-points): 24 s on 4 vCPUs (AMD EPYC).", "Our DFT code, r²SCAN DFPT Γ-point phonons, permittivity and Born charges with their ground state (14 atoms, 60 k-points, 768-point k-mesh for the field's response in a reduced basis): 24 min on 16 vCPUs (AMD EPYC).", "pydefect, finite-size charge corrections, 20 runs: 2 to 3 s each on 4 vCPUs, summing to 44 s.", "Its runs, timed or not, include those on the perfect crystal, and the semilocal search for the defect's structures."]}}